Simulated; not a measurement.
{"step": "CHCC(O)CHC* → CCHCO* + CHC*", "face": "Ir(211)", "about": "Part of a network of reactions for the thermal atomic layer deposition of Ir on itself. The slab was cut from the crystal at rev-vdW-DF2's lattice (a = 3.859 Å), and is 8.5 Å thick, with its lowest 50% of atoms held. It has (111) terraces three atoms wide, between (100) steps. In rev-vdW-DF2's tests of this slab with Cl, CO and an adatom, a finer k-mesh than the energies' moved an energy of adsorption by up to 0.008 eV (0.4%), a wider cell (where the site was the same) by 0.009 eV (0.5%), and more held layers by 0.02 eV (1.2%), where the percentages are of those energies' mean size.", "method": "Plane-wave PAW DFT in our DFT code. rev-vdW-DF2 made the structures and vibrations, from starts that learned potentials proposed, and r²SCAN+rVV10, optB88-vdW and RPBE are single points on those structures. optB88-vdW is close kin to rev-vdW-DF2, so their agreement shows little, and RPBE has no dispersion, so it binds large fragments too weakly. A star marks what is adsorbed. Each fragment is alone in its cell on a clean face, where a film that grows is crowded and rough. Energies are electronic, with no zero-point energy unless they say so. The slab is Ir72, with its lowest 36 atoms held, in a cell of 1.09 nm² by 25 Å, with a dipole correction. Its k-mesh is 2×2 shifted for structures and 3×3 shifted for energies, which are extrapolated from a Gaussian smearing of 0.2 eV. Each energy had a search for lower electronic states. rev-vdW-DF2's also tested for a magnet, and the other methods have spin only where it found one. Wavenumbers are with the slab held still, so by the reduced mass the stretch of a bond to one of its atoms is too low, by up to about half where that atom is much the lighter. Reactants and products are each at their lowest found, and apart, from runs that aren't among those timed here. Atoms count as bonded within 1.22 times the sum of their covalent radii plus 0.1 Å, and hollows of different stacking aren't told apart.", "search": "The learned potential PET-MAD began 18 scans and 40 guesses with the bonds half made, and refined the lowest, which it also tried at 24 other places. Another learned potential climbed from 32 copies of the lowest tops. DFT tried 2 of the lowest paths, and a lower one may exist. Moves between sites and conformers are taken to be faster than the step. One calculator jumped between all these structures, which is the likely cause of any warning on its trajectory's energy.", "known_errors": ["Against 15 barriers of small molecules on Ru, Rh, Ir and NiAl, derived from measurements (three are those of functionals that match molecular beams, one of them RPBE), the mean absolute error was 0.41 eV (46% of the mean size) in rev-vdW-DF2, 0.50 (55%) in r²SCAN+rVV10, 0.35 (39%) in optB88-vdW and 0.16 (18%) in RPBE. On average rev-vdW-DF2 put the 7 from the gas 0.56 eV (77%) too low, the 5 splittings on the surface 0.29 eV (31%) too low and the 3 recombinations 0.28 eV (22%) too high. In rev-vdW-DF2, 29 differences between them of over 0.2 eV (0.87 on average) were 58% off, and 86% had the right sign. So rev-vdW-DF2 missed our pass mark (0.2 eV and 25%, with differences under 50% off and 85% right in sign). RPBE met it. Trends between faces are barely tested. No measured case had a halogen, a precursor or a large ligand, or was on Mo or a silicide.", "A random 162 steps were searched again on PET-MAD alone, about three times as hard and from another seed. In rev-vdW-DF2 its top was over 0.1 eV lower (about 14% of a typical barrier) in 24, and that much higher in 11. Only 10 of the lower ones were converged saddles that lead to the products, and those were at most 0.5 eV lower.", "As a test of the program alone, VASP made r²SCAN+rVV10 single points on the same structures for 1099 steps of smaller fragments without spin. Its barriers differed from our DFT code's by a mean 0.004 eV (0.6% of their mean size), and by at most 0.03."], "outcome": "The top is a saddle that was converged on DFT's forces, with a negative curvature along its mode. DFT relaxations from its two sides gave the structures before and after it. Those could stop at 0.05 eV/Å, so either may be a shelf and no true minimum.", "top_above_the_reactants_eV": {"rev-vdW-DF2": 1.01, "r²SCAN+rVV10": 1.01, "optB88-vdW": 1.15, "RPBE": 1.31, "range": "0.30 eV, 27% of their mean size (0.14 eV without RPBE)"}, "reaction_energy_eV": {"rev-vdW-DF2": -0.76, "r²SCAN+rVV10": -0.88, "optB88-vdW": -0.62, "RPBE": -0.56, "range": "0.32 eV, 45% of their mean size (0.26 eV without RPBE)", "signs": "agree"}, "rates": {"about": "By transition-state theory, at kT/h over the highest in free energy of the top and the two sides, with no tunnelling, diffusion or count of equivalent paths. Where two fragments meet, a constant is per site, and is to be multiplied by both coverages. The adsorbate's atoms vibrate harmonically on a rigid slab, with imaginary modes and those under 50 cm⁻¹ raised to that, which understates the entropy of what is loosely bound.", "°C": [200, 300, 400], "forward": {"rev-vdW-DF2_zero_point_change_to_the_top_eV": -0.09, "rev-vdW-DF2_prefactor_over_the_top_at_300_°C_per_s": "8.1e+12", "log10_rate_constant_per_s": {"rev-vdW-DF2": [3.0, 4.8, 6.1], "r²SCAN+rVV10": [3.0, 4.8, 6.1], "optB88-vdW": [1.6, 3.6, 5.1], "RPBE": [-0.1, 2.2, 3.9], "range": [3.1, 2.6, 2.2], "range_without_RPBE": [1.4, 1.2, 1.0]}}, "backward": {"rev-vdW-DF2_zero_point_change_to_the_top_eV": -0.01, "rev-vdW-DF2_prefactor_over_the_top_at_300_°C_per_s": "4.9e+12", "log10_rate_constant_per_s": {"rev-vdW-DF2": [-6.0, -2.7, -0.4], "r²SCAN+rVV10": [-7.4, -3.8, -1.4], "optB88-vdW": [-6.0, -2.7, -0.4], "RPBE": [-7.0, -3.6, -1.1], "range": [1.4, 1.1, 1.0], "range_without_RPBE": [1.4, 1.1, 1.0]}}}, "in_rev-vdW-DF2": {"apart": {"CHCC(O)CHC*": "C to 3 Ir; C to 1 Ir; C to 2 Ir (×2)", "CHC*": "C to 3 Ir; C to 2 Ir", "CCHCO*": "C to 3 Ir; C to 1 Ir (×2)"}, "along_the_path": {"before": {"eV_against_the_top_on_the_structures_mesh": -0.83, "parting_C4–C6_Å": 1.51, "bonded": "C to 3 Ir; C to 1 Ir; C to 2 Ir (×2)"}, "top": {"eV_against_the_top_on_the_structures_mesh": 0.0, "parting_C4–C6_Å": 1.98, "bonded": "C to 3 Ir (×2); C to 1 Ir (×2); C to 2 Ir"}, "after": {"eV_against_the_top_on_the_structures_mesh": -0.67, "parting_C4–C6_Å": 2.85, "bonded": "C to 3 Ir; C to 1 Ir; C to 2 Ir (×2); C to 4 Ir"}}, "at_the_top": {"bonds_to_the_slab_Å": {"C1–Ir(s)": [2.01, 2.01, 2.07], "C2–Ir(s)": [2.35], "C4–Ir(s)": [2.23], "C6–Ir(s)": [2.03, 2.04, 2.49], "C7–Ir(s)": [2.09, 2.1]}, "own_bonds_Å": {"C1–C2": 1.46, "C2–H3": 1.1, "C2–C4": 1.48, "C4–O5": 1.2, "C6–C7": 1.41, "C7–H8": 1.09}, "bader_charge_e": -0.83, "bader_charges_e": {"C1": -0.34, "C2": -0.07, "H3": 0.1, "C4": 0.91, "O5": -1.05, "C6": -0.27, "C7": -0.22, "H8": 0.11}, "work_function_eV": {"clean": 5.53, "with_it": 5.57}, "d_band_centre_of_the_bonded_atoms_when_clean_eV": -2.09, "largest_move_of_a_slab_atom_Å": 0.2, "wavenumbers_cm-1": "475i 115 148 254 303 330 383 424 457 489 510 536 558 664 743 817 933 979 1097 1188 1229 1703 3015 3069", "structure_Å": "C1 0.00 0.00 0.15; C2 -0.41 -0.79 1.30; H3 0.36 -1.02 2.05; C4 -1.75 -0.51 1.83; O5 -2.21 -0.52 2.94; C6 -2.59 0.73 0.53; C7 -3.48 1.80 0.77; H8 -3.56 2.43 1.66; Ir(s) -1.44 0.72 -1.16; Ir(s) 0.71 -1.07 -1.40; Ir(s) 1.08 1.53 -0.57; Ir(s) -0.77 -2.76 0.06; Ir(s) -2.95 -1.22 0.08; Ir(s) -5.02 0.62 0.01; Ir(s) -3.52 2.48 -1.22"}}, "run_times": ["a search for a fragment's poses with the learned potential PET-MAD (80 atoms): 853 s on 16 vCPUs (Intel Xeon).", "a search for a step's saddles with the learned potential PET-MAD (80 atoms): 592 s on 16 vCPUs (AMD EPYC).", "rev-vdW-DF2 search for a saddle and its ends in our DFT code, with the learned potential PET-MAD choosing the steps (80 atoms): 852 s on 16 vCPUs (Intel Xeon).", "rev-vdW-DF2 relaxation of a slab in our DFT code (72 atoms): 37 s on 16 vCPUs (AMD EPYC).", "rev-vdW-DF2 single point on a slab in our DFT code, with a search for lower electronic states, 3 runs (72 to 80 atoms): 23 to 440 s each on 16 vCPUs (AMD EPYC).", "r²SCAN+rVV10 single point on a slab in our DFT code, with a search for lower electronic states, 2 runs (72 to 80 atoms): 120 to 377 s each on 16 vCPUs (AMD EPYC, Intel Xeon).", "optB88-vdW single point on a slab in our DFT code, with a search for lower electronic states, 2 runs (72 to 80 atoms): 48 to 85 s each on 16 vCPUs (AMD EPYC, Intel Xeon).", "RPBE single point on a slab in our DFT code, with a search for lower electronic states, 2 runs (72 to 80 atoms): 37 to 104 s each on 16 vCPUs (AMD EPYC, Intel Xeon).", "searches for saddles and their ends with a learned potential, and not DFT (80 atoms): 19 s on one shared H100.", "rev-vdW-DF2 force constants of an adsorbate by finite differences in our DFT code, 2 runs (80 atoms): 506 to 692 s each on 16 vCPUs (AMD EPYC, Intel Xeon)."]}